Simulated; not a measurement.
{"material": "amorphous SiO₂/largely crystalline HfO₂ with an oxide layer of 75% Dy and 25% Al", "family": "dipole layers between amorphous silica and largely crystalline hafnia", "design": {"dopant": "Dy", "codopant": "Al", "share": 25}, "added_cations_1e14_per_cm2": {"Al": 1.81, "Dy": 5.44}, "method": "Learned potentials made this structure. NEP89 quenched the two films, and PET-MAD relaxed them, and then, with every mass set to 25 u, melted the middle of the stack at 5000 K, held it at 3200 K for 4.5 ps, cooled it to 1400 K in 9 ps and then to 100 K, and relaxed it. r²SCAN in our DFT code at 500 eV (PAW, Γ point, dipole correction) then relaxed it for up to 12 steps, towards 0.12 eV/Å. Atoms tagged 0 stayed where the potentials put them, and those tagged 2 moved as one body. The undoped stacks' and crystalline oxides' values were calculated beforehand in our DFT code, with the same PAW files. A threshold shift is the vacuum step of a blank, which is the same stack with a layer of HfO₂, less this stack's. The learned potential is poor for open 4f shells, so it melted Y in place of Dy, and only the DFT relaxation tells the two apart. There Dy is trivalent, with its 4f electrons held in the core, so their levels are left out of the gap.", "check_against_measurements": "This method missed its check: for six elements, differences between mean shifts were 0.32 V off, where 0.25 was allowed and predicting no change gives 0.44. That supports a large change's direction, and not its size. The other quantities are unchecked. Measured with Al alone, in other stacks: +40 mV for each 10¹⁴/cm² (Suarez-Segovia et al., IEEE Electron Device Letters), and +0.12 V for 0.56 nm of its oxide (Zheng et al., IEEE Transactions on Electron Devices, 2022). Measured with Dy alone, in other stacks: about −0.25 V from a 1 nm cap, of which an unknown share reached the interface (Van Elshocht et al., Journal of Vacuum Science and Technology B 27, 209, 2009).", "limits": "There is no silicon channel, gate metal or fixed charge, and the layer was put at the interface by hand. The potentials have no explicit long-range electrostatics. PET-MAD's energies favour large dipoles more than r²SCAN's do, so it probably exaggerates differences between layers. The slab's free faces can set its gap. The melt's height is fixed by an assumed volume for each oxide, which the added thickness mostly repeats.", "note": "This is one small glass. Its step scatters from glass to glass by 0.6 to 1.2 V, depending on the layer, so only the mean of many is a prediction. A state's shares are as our DFT code divides it among the atoms, and another division would give other shares.", "caution": "Some of these results are doubtful; see the notes after them.", "zero_of_the_shifts": "The blank only adds HfO₂ to HfO₂, which should shift nothing, yet its vacuum step lies 0.26 ± 0.05 V from that of the stack with no layer, for an unknown cause. So the zero of these shifts is unsure by about that much, and those from the blank were mostly more negative than the measured ones.", "threshold_shift_of_all_cells_V": {"mean": -0.287, "standard_error": 0.082, "cells": 128, "mean_from_the_stack_with_no_layer": -0.023}, "r2SCAN": {"vacuum_step_hafnia_less_silica_eV": -1.657, "slab_gap_eV": 4.371, "highest_filled_state_shares": {"O": 0.96, "Si": 0.03, "Hf": 0.0, "Dy": 0.01, "Al": 0.0}, "lowest_empty_state_shares": {"O": 0.41, "Si": 0.0, "Hf": 0.59, "Dy": 0.0, "Al": 0.0}, "threshold_shift_V": -0.134, "largest_force_left_eV_per_angstrom": 0.955, "dopants": {"Al": {"effective_coordination_number": 4.06, "oxygen_bond_angstrom": 1.772, "share_of_its_oxygens_on_Si": 0.57, "share_of_its_oxygens_on_Hf": 0.43}, "Dy": {"effective_coordination_number": 5.05, "oxygen_bond_angstrom": 2.26, "share_of_its_oxygens_on_Si": 0.52, "share_of_its_oxygens_on_Hf": 0.52}}, "Si_O_Si_bridges": 41, "oxygens_on_one_Si": 14, "O_O_bonds": 0}, "structure_from_the_learned_potentials": {"cell_angstrom": [10.5, 10.5, 29.0], "elements": "O O Si O Si O Si O O O O Si O Si O O Si O O O O O O Si O O O O Si O O O Si Si Si O O Si O O Si O Si O O Si Si O O Si O Si Si O Si Si O O O O O O O O O O O Si O O Si Si Hf O O Hf O Hf Hf O O O O O O Hf O Hf O O O O O Hf Hf O Hf Hf O O Hf Hf O O Hf Hf Hf O O Hf O Hf O O O O O O Hf Hf O O O Hf O Hf O O O O O O O O O O O O Hf O O O Hf Hf O O O Dy O O O Dy O O Al Dy O Dy Dy Dy O O O Al", "tags": "11100011000100101010111111001111011110100100110001010000101110011011010122222211221222221121222212211121121121211122221212121121112111112112112111111111111111111111", "positions_angstrom": [[7.739, 3.085, 10.425], [3.478, 6.003, 9.948], [1.544, 7.632, 11.48], [10.055, 2.446, 9.157], [4.059, 4.326, 6.207], [10.076, 6.903, 7.999], [4.416, 7.065, 10.801], [6.415, 4.318, 12.89], [9.13, 8.247, 6.12], [6.52, 6.773, 7.962], [8.006, 0.011, 6.052], [3.929, 0.973, 12.381], [5.602, 4.932, 6.141], [1.937, 6.441, 5.899], [1.121, 7.659, 9.936], [5.473, 0.71, 6.79], [6.759, 5.896, 12.66], [7.048, 4.171, 8.194], [10.489, 0.147, 13.838], [9.766, 10.467, 7.905], [8.981, 0.421, 10.387], [8.015, 7.96, 10.025], [4.834, 10.296, 13.068], [3.799, 1.791, 9.516], [3.092, 3.23, 9.865], [9.284, 8.27, 13.608], [3.003, 5.303, 5.361], [2.064, 6.485, 7.525], [9.979, 3.139, 13.666], [5.16, 3.075, 14.937], [0.596, 6.451, 12.123], [5.519, 6.503, 11.821], [3.913, 1.186, 6.634], [0.182, 9.062, 13.743], [6.457, 3.333, 9.443], [3.144, 7.723, 11.669], [2.656, 0.961, 13.338], [9.46, 9.825, 6.415], [5.418, 2.056, 9.294], [7.665, 1.368, 8.247], [1.809, 9.397, 6.157], [5.368, 4.458, 9.909], [6.841, 5.403, 7.139], [6.835, 9.361, 8.166], [0.817, 8.937, 12.172], [9.763, 5.517, 12.011], [6.793, 7.977, 9.021], [0.389, 10.054, 5.631], [3.007, 0.001, 5.924], [4.942, 9.768, 14.618], [3.948, 2.685, 5.915], [3.846, 4.567, 9.308], [1.074, 7.456, 8.36], [0.328, 6.162, 5.594], [9.141, 1.09, 8.921], [9.542, 6.713, 6.472], [1.336, 5.657, 16.026], [3.537, 4.511, 7.688], [3.712, 4.574, 13.465], [4.821, 2.33, 12.424], [9.8, 4.79, 13.52], [3.166, 1.264, 8.079], [1.465, 8.93, 7.72], [9.996, 4.572, 10.725], [5.308, 8.025, 9.834], [2.218, 7.992, 5.395], [0.999, 2.884, 14.197], [5.012, 3.637, 13.395], [8.254, 5.712, 6.359], [3.589, 0.773, 10.78], [6.946, 0.243, 7.296], [9.374, 3.073, 10.6], [9.808, 9.006, 23.201], [2.804, 2.509, 21.633], [8.053, 4.913, 23.628], [8.057, 1.099, 22.113], [9.803, 2.511, 21.63], [4.555, 1.099, 22.116], [4.556, 5.419, 18.274], [8.022, 1.369, 19.907], [2.805, 7.756, 21.616], [1.056, 10.151, 23.633], [10.227, 6.982, 17.767], [8.059, 10.155, 23.634], [9.807, 5.229, 21.813], [6.307, 9.008, 23.205], [6.305, 10.483, 21.824], [1.058, 6.344, 22.096], [8.245, 6.07, 11.908], [8.016, 3.878, 19.747], [4.553, 10.154, 23.639], [9.844, 9.631, 18.041], [9.811, 7.757, 21.613], [2.807, 3.762, 23.214], [6.306, 3.765, 23.209], [8.054, 2.469, 23.585], [2.826, 2.79, 19.501], [9.805, 3.763, 23.212], [9.808, 10.483, 21.818], [8.059, 9.108, 19.742], [4.514, 0.154, 18.114], [7.961, 5.401, 18.22], [4.558, 2.467, 23.589], [6.282, 4.252, 17.952], [6.279, 8.102, 19.531], [1.056, 1.098, 22.112], [9.802, 2.918, 19.534], [1.012, 6.632, 19.972], [1.056, 7.708, 23.572], [9.887, 8.076, 19.451], [1.057, 4.907, 23.63], [1.056, 5.42, 18.226], [4.532, 3.91, 19.74], [2.778, 6.715, 18.143], [6.306, 5.23, 21.808], [8.059, 7.714, 23.567], [6.302, 2.51, 21.629], [2.808, 5.227, 21.816], [2.796, 8.097, 19.577], [8.057, 6.348, 22.094], [4.324, 5.91, 16.224], [4.558, 4.911, 23.63], [8.129, 6.626, 19.84], [2.806, 9.005, 23.204], [1.044, 1.389, 19.923], [8.039, 0.092, 18.311], [1.052, 2.464, 23.586], [4.558, 6.656, 19.982], [2.751, 9.348, 17.704], [6.217, 1.509, 17.836], [6.308, 7.76, 21.615], [1.127, 9.221, 19.722], [1.096, 3.927, 19.69], [2.846, 4.149, 17.812], [9.874, 1.705, 17.929], [4.508, 9.214, 19.623], [4.56, 7.714, 23.567], [2.86, 1.412, 18.031], [6.272, 2.794, 19.489], [2.806, 10.482, 21.82], [8.088, 6.181, 16.363], [4.611, 1.353, 19.904], [4.557, 6.346, 22.095], [1.108, 0.22, 18.217], [9.05, 2.559, 14.876], [9.763, 4.4, 17.985], [8.301, 0.512, 16.326], [8.922, 9.124, 11.452], [9.672, 2.546, 12.159], [4.26, 8.344, 14.906], [6.922, 6.675, 14.013], [2.67, 7.603, 16.123], [0.926, 0.904, 16.1], [6.321, 9.458, 17.89], [9.726, 1.47, 16.142], [6.249, 7.418, 15.806], [0.981, 8.283, 14.9], [6.497, 1.425, 15.598], [9.874, 6.574, 15.335], [3.033, 4.215, 15.447], [6.176, 6.791, 18.025], [4.526, 0.327, 15.851], [6.521, 9.623, 14.9], [1.337, 1.147, 14.378]]}, "structure_after_r2SCAN": {"cell_angstrom": [10.5, 10.5, 29.0], "elements": "O O Si O Si O Si O O O O Si O Si O O Si O O O O O O Si O O O O Si O O O Si Si Si O O Si O O Si O Si O O Si Si O O Si O Si Si O Si Si O O O O O O O O O O O Si O O Si Si Hf O O Hf O Hf Hf O O O O O O Hf O Hf O O O O O Hf Hf O Hf Hf O O Hf Hf O O Hf Hf Hf O O Hf O Hf O O O O O O Hf Hf O O O Hf O Hf O O O O O O O O O O O O Hf O O O Hf Hf O O O Dy O O O Dy O O Al Dy O Dy Dy Dy O O O Al", "tags": "11100011000100101010111111001111011110100100110001010000101110011011010122222211221222221121222212211121121121211122221212121121112111112112112111111111111111111111", "positions_angstrom": [[7.789, 3.171, 10.39], [3.486, 6.031, 9.911], [1.643, 7.765, 11.42], [10.055, 2.446, 9.157], [4.059, 4.326, 6.207], [10.076, 6.903, 7.999], [4.447, 7.112, 10.692], [6.853, 4.576, 12.734], [9.13, 8.247, 6.12], [6.52, 6.773, 7.962], [8.006, 0.011, 6.052], [4.31, 1.153, 12.201], [5.602, 4.932, 6.141], [1.937, 6.441, 5.899], [1.15, 7.628, 9.925], [5.473, 0.71, 6.79], [6.998, 6.161, 12.36], [7.048, 4.171, 8.194], [10.917, 0.384, 13.765], [9.766, 10.467, 7.905], [8.944, 0.4, 10.387], [7.811, 8.154, 10.24], [4.82, 10.2, 12.714], [3.795, 1.87, 9.456], [3.077, 3.28, 9.848], [9.646, 8.501, 13.78], [3.003, 5.303, 5.361], [2.064, 6.485, 7.525], [10.18, 3.243, 13.46], [5.627, 3.176, 14.578], [0.753, 6.573, 12.175], [5.635, 6.534, 11.589], [3.913, 1.186, 6.634], [0.563, 9.274, 13.625], [6.467, 3.345, 9.435], [3.242, 7.768, 11.632], [3.328, 1.622, 13.404], [9.46, 9.825, 6.415], [5.413, 2.096, 9.22], [7.665, 1.368, 8.247], [1.809, 9.397, 6.157], [5.37, 4.456, 9.914], [6.841, 5.403, 7.139], [6.835, 9.361, 8.166], [1.029, 9.121, 12.054], [9.961, 5.617, 11.834], [6.793, 7.977, 9.021], [0.389, 10.054, 5.631], [3.007, 0.001, 5.924], [5.566, 9.978, 14.14], [3.948, 2.685, 5.915], [3.855, 4.598, 9.299], [1.074, 7.456, 8.36], [0.328, 6.162, 5.594], [9.141, 1.09, 8.921], [9.542, 6.713, 6.472], [2.027, 5.736, 15.547], [3.537, 4.511, 7.688], [4.131, 4.494, 12.969], [5.492, 2.29, 12.125], [9.932, 4.862, 13.323], [3.166, 1.264, 8.079], [1.465, 8.93, 7.72], [10.187, 4.609, 10.6], [5.224, 8.088, 9.682], [2.218, 7.992, 5.395], [1.223, 3.076, 13.896], [5.504, 3.692, 13.03], [8.254, 5.712, 6.359], [3.6, 0.921, 10.758], [6.946, 0.243, 7.296], [9.426, 3.158, 10.517], [10.474, 9.086, 22.66], [3.47, 2.589, 21.091], [8.719, 4.993, 23.086], [8.722, 1.179, 21.571], [10.468, 2.591, 21.088], [5.221, 1.179, 21.574], [5.232, 5.466, 17.635], [8.656, 1.452, 19.453], [3.47, 7.837, 21.074], [1.722, 10.231, 23.092], [10.867, 7.054, 17.252], [8.725, 10.235, 23.092], [10.472, 5.31, 21.272], [6.972, 9.088, 22.664], [6.97, 10.564, 21.282], [1.723, 6.425, 21.554], [8.5, 6.223, 11.638], [8.676, 3.978, 19.212], [5.218, 10.235, 23.097], [10.538, 9.728, 17.558], [10.477, 7.837, 21.072], [3.472, 3.842, 22.672], [6.971, 3.846, 22.667], [8.719, 2.549, 23.043], [3.483, 2.87, 18.968], [10.47, 3.844, 22.67], [10.473, 10.564, 21.276], [8.715, 9.173, 19.223], [5.212, 0.224, 17.606], [8.62, 5.446, 17.657], [5.223, 2.547, 23.048], [6.967, 4.285, 17.377], [6.947, 8.12, 18.987], [1.722, 1.178, 21.57], [10.422, 2.972, 18.972], [1.692, 6.705, 19.44], [1.722, 7.789, 23.03], [10.56, 8.159, 18.932], [1.722, 4.987, 23.088], [1.725, 5.49, 17.742], [5.194, 3.984, 19.162], [3.449, 6.799, 17.59], [6.972, 5.311, 21.266], [8.724, 7.795, 23.025], [6.967, 2.59, 21.087], [3.473, 5.308, 21.274], [3.506, 8.152, 19.04], [8.722, 6.428, 21.552], [4.851, 5.829, 15.672], [5.223, 4.992, 23.088], [8.767, 6.694, 19.279], [3.471, 9.086, 22.662], [1.664, 1.468, 19.338], [8.691, 0.174, 17.84], [1.717, 2.544, 23.044], [5.249, 6.716, 19.408], [3.443, 9.414, 17.184], [6.937, 1.543, 17.372], [6.974, 7.84, 21.073], [1.823, 9.268, 19.226], [1.732, 3.987, 19.18], [3.45, 4.202, 17.33], [10.162, 1.765, 17.386], [5.208, 9.283, 19.097], [5.225, 7.794, 23.025], [3.568, 1.468, 17.526], [6.939, 2.876, 18.975], [3.472, 10.562, 21.278], [8.78, 6.232, 15.776], [5.291, 1.427, 19.385], [5.222, 6.426, 21.553], [1.844, 0.233, 17.719], [9.343, 2.586, 14.694], [10.441, 4.472, 17.445], [8.813, 0.265, 15.796], [8.401, 9.391, 11.839], [9.754, 2.587, 12.033], [5.302, 8.504, 14.77], [7.18, 7.312, 13.448], [3.486, 7.622, 15.555], [1.524, 1.114, 15.804], [7.0, 9.452, 17.323], [10.212, 1.275, 15.646], [7.452, 7.983, 15.446], [1.605, 8.484, 14.582], [7.175, 1.724, 15.146], [10.669, 6.622, 14.906], [3.542, 4.171, 14.994], [6.853, 6.858, 17.408], [5.328, 0.477, 15.422], [7.147, 10.268, 13.742], [1.805, 1.429, 14.098]]}, "notes_on_the_results": {"known_limit": "Where our DFT code holds a lanthanide's 4f shell in the core, it uses pslibrary's PAW files with an added f projector. That projector was set by agreement with VASP, so a repeat in VASP isn't wholly independent. "}, "run_times": ["melt and quench of 2 cells with the learned potential PET-MAD, 64 runs (164 atoms): 2,226 to 5,604 s each on 4 vCPUs (AMD EPYC, Intel Xeon).", "r²SCAN relaxation in our DFT code, 128 runs (164 atoms): 126 to 999 s each on 16 vCPUs (AMD EPYC, Intel Xeon).", "HSE06 single point in our DFT code, 4 runs (164 atoms): 630 to 1,630 s each on 16 vCPUs (AMD EPYC, Intel Xeon)."]}